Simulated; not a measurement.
{"formula": "HfZrO4", "space_group": "P2_1", "property": "a dopant's or impurity's charge states, levels and formation energy", "of": {"defect": "B on Zr's site"}, "series": ["Guests on Zr's site in HfZrO4 (P2_1)", "B on Zr's site in different crystals"], "results": {"r²SCAN": {"method": {"name": "r²SCAN supercell at one k-point, searched from several starting structures in PBEsol, corrected for its size, and set against HSE06's band edges, with the energies of the states that are stable or nearly so from a larger supercell of 192 atoms", "program": "VASP 6.6.1 for the supercells and the alignment of the band edges, and our DFT code for the host's permittivities, gap in HSE06 and competing phases, with our own scripts for the search, the relaxations and the size correction", "known_error": "As it's run here, 23 levels of single acceptors were 0.20 eV from measured ones on average, or 48% of their mean depth, and mostly too deep. It gave no value for 1 more, which may be the harder ones. The tests of the method as it's run here weren't blind: the calculation, and our rules for which values count, were refined after results on those cases had been seen, though nothing was fitted to them. With earlier builds and no larger supercell, a blind test missed our pass mark on 15 acceptors, whose depths were 0.20 eV from measured ones on average (75% of the mean depth), and mostly too large. Localised holes have come out as much as 0.8 eV too deep, which for Zn in Ga₂O₃ was 108% of the measured depth. Formation energies were checked only for 8 interstitial 3d metals in Si, and were 0.43 eV (16%) from measured ones on average, and mostly too low.", "formation_energies": "They are VASP's, all lowered by 0.05 eV, which is our DFT code's difference from it on single points at a charge of −1, each with its own elements. That is because VASP's PAW files here are lighter."}, "values": {"host_band_gap_in_HSE06_eV": 5.71, "stable_charges": [3, 0, -1], "further_charges_may_be_stable": true, "transition_levels": [{"charges": "+3/0", "rests_on": "the carrier's orbital in the distorted cell without it, which avoids self-interaction", "above_valence_band_eV": 0.9, "below_conduction_band_eV": 4.81}, {"charges": "0/-1", "rests_on": "the carrier's orbital in the distorted cell without it, which avoids self-interaction", "above_valence_band_eV": 1.12, "below_conduction_band_eV": 4.59, "kind": "hole localised at the defect"}], "formation_energy_with_fermi_level_at_valence_band_top_eV": {"+3": 4.62, "+2": 5.54, "+1": 6.7, "0": 7.31, "-1": 8.43}, "formation_energy_with_fermi_level_in_mid_gap_eV": 5.58, "growth_for_these_energies": {"chemical_potentials_from_elements_at_0_K_eV": {"B": 0.0, "Zr": 0.0}}, "unpaired_electrons": {"+3": 0, "0": 1, "-1": 0}, "capture_of_a_carrier": {"charge_before": 0, "captures": "electron", "zero_phonon_line_eV": 4.59, "relaxation_energy_eV": 1.21, "mean_phonon_energy_meV": 57, "huang_rhys_factor": 21.1, "classical_barrier_to_nonradiative_capture_eV": 2.37, "emission_peak_if_radiative_eV": 3.38, "emission_width_at_300_K_eV": 0.69}}, "bader_charges": {"method": "Bader's partition of r²SCAN's density in our DFT code, on VASP's structures and spins, in units of e. They are usually much smaller than formal charges.", "by_the_cell's_charge": {"+3": {"guest": 2.43, "atom_that_it_replaces": 2.69, "nearest_neighbours": [{"element": "O", "count": 4, "mean_charge": -1.3, "in_the_perfect_crystal": -1.36}]}, "−1": {"guest": 2.41, "atom_that_it_replaces": 2.69, "nearest_neighbours": [{"element": "O", "count": 3, "mean_charge": -1.53, "in_the_perfect_crystal": -1.35}]}}}, "second_code": {"method": "Our DFT code repeated the stable states in r²SCAN as single points on VASP's structures and spins, with its own PAW files and its own energies of the elements. It then searched each for a lower electronic state, with the spin free and the atoms held. The structures, the band edges, any change in a larger supercell and any hydrogen-like estimate are taken from the first calculation, so those aren't checked. For a localised carrier only the closed shell at its structure was repeated, since its energy is taken from that.", "levels_above_valence_band": {"(+3/0)": {"VASP_eV": 0.9, "dft_eV": 0.93, "difference_as_percent_of_the_gap": 0.5}, "(0/−1)": {"VASP_eV": 1.12, "dft_eV": 1.12, "difference_as_percent_of_the_gap": 0.0}}, "formation_energy_from_the_elements_in_mid_gap": {"VASP_eV": 5.63, "dft_eV": 5.58, "difference_as_percent": -0.9}, "search_by_charge": {"+3": "It found no state more than 0.05 eV lower.", "−1": "It found no state more than 0.05 eV lower."}}}, "HSE06": {"method": {"name": "HSE06 supercell at one k-point, with the atoms relaxed from where r²SCAN left them after a search in PBEsol, and corrected for its size, with r²SCAN's changes of energy in a larger supercell of 192 atoms", "program": "Our DFT code, after the semilocal runs in VASP 6.6.1, with our own scripts for the search, the relaxations and the size correction", "known_error": "As it's run here, 22 levels of single acceptors were 0.12 eV from measured ones on average, or 29% of their mean depth. It gave no value for 2 more, which may be the harder ones. The tests of the method as it's run here weren't blind: the calculation, and our rules for which values count, were refined after results on those cases had been seen, though nothing was fitted to them. It usually binds a localised hole less deeply than the study in r²SCAN does."}, "values": {"host_band_gap_eV": 5.74, "stable_charges": [3, 2, -1], "transition_levels": [{"charges": "+3/+2", "above_valence_band_eV": 1.1, "below_conduction_band_eV": 4.63}, {"charges": "+2/-1", "above_valence_band_eV": 1.12, "below_conduction_band_eV": 4.62}], "further_charges_may_be_stable": true}}, "DD-RSH-CAM": {"method": {"name": "DD-RSH-CAM supercell at one k-point, with the atoms relaxed from where r²SCAN left them after a search in PBEsol, and corrected for its size, with r²SCAN's changes of energy in a larger supercell of 192 atoms", "program": "Our DFT code, after the semilocal runs in VASP 6.6.1, with our own scripts for the search, the relaxations and the size correction", "known_error": "As it's run here, 20 levels of single acceptors were 0.53 eV from measured ones on average, or 122% of their mean depth, and mostly too deep. We count that as a miss. It gave no value for 4 more, which may be the harder ones. The tests of the method as it's run here weren't blind: the calculation, and our rules for which values count, were refined after results on those cases had been seen, though nothing was fitted to them. Localised holes have come out over 1 eV too deep, which for Li in MgO is over 150% of the measured depth."}, "values": {"host_band_gap_eV": 6.72, "stable_charges": [3, 0, -1], "further_charges_may_be_stable": true, "transition_levels": [{"charges": "+3/0", "above_valence_band_eV": 1.81, "below_conduction_band_eV": 4.91}, {"charges": "0/-1", "above_valence_band_eV": 1.81, "below_conduction_band_eV": 4.91}], "capture_of_a_carrier": {"charge_before": 0, "captures": "electron", "zero_phonon_line_eV": 4.91, "relaxation_energy_eV": 1.47, "mean_phonon_energy_meV": 55, "huang_rhys_factor": 26.5, "classical_barrier_to_nonradiative_capture_eV": 2.01, "emission_peak_if_radiative_eV": 3.44, "emission_width_at_300_K_eV": 0.76}}}}, "formation_energy_from_the_elements_in_mid_gap": {"about": "The guest comes from its element at 0 K, and any atom that it replaces returns to its own, so no compound limits their chemical potentials. The Fermi level is in the middle of HSE06's gap, and each method has its own lowest charge there. The elements have r²SCAN's structures and magnetic orders in each method, but for weak moments and moves worth under 0.05 eV, and any change that r²SCAN found in a larger supercell is added in each. Unless it's noted otherwise, the r²SCAN and rev-vdW-DF2 values are VASP's, shifted by our DFT code's difference from it on single points in r²SCAN. The HSE06 value comes from the same code and supercells as its levels, with no dispersion forces. The rev-vdW-DF2 value comes from single points in VASP on r²SCAN's structures and spins, at each charge within 0.5 eV of the lowest in r²SCAN. HSE06's and rev-vdW-DF2's formation energies haven't been checked against measurements. HSE06's value rests on elemental Zr, and a hybrid is poorly suited to a metal with partly filled d bands.", "r²SCAN": {"program": "VASP, shifted towards our DFT code", "charge": -1, "energy_eV": 5.58}, "HSE06": {"program": "our DFT code", "charge": -1, "energy_eV": 5.41, "by_charge_with_fermi_level_at_valence_band_top_eV": {"+3": 3.81, "+2": 4.92, "−1": 8.28}}, "rev-vdW-DF2": {"program": "VASP, shifted towards our DFT code", "charge": -1, "energy_eV": 5.25}, "agreement": {"on_the_sign": "they agree", "spread_eV": 0.33, "spread_as_percent_of_the_mean_size": 6}}, "explaining_quantities": {"about": "These are for the first supercell, and the charges that came out stable, except those whose energy is only an estimate. Each functional relaxes from the last one's structure, and stops once it's predicted to gain under 8 meV more (16 in r²SCAN, after its first step), so distances may be a few hundredths of an Å off its own minimum, or still the last one's. One k-point can split bonds that should be equal, by as much as 6% for a soft centre in a narrow gap, and so a splitting of that size doesn't show a real distortion. A guest's move off its site may be false too. Orbitals are Kohn–Sham ones at the supercell's one k-point, which misses the band edges, and count from that functional's own valence-band top with no correction for the cell's charge, so they aren't transition levels. The nearest atoms needn't all be bonded.", "host_band_edges_on_r²SCAN's_structure_with_the_mean_potentials_aligned": {"r²SCAN": {"valence_band_top_eV": 0.0, "conduction_band_bottom_eV": 4.57}, "HSE06": {"valence_band_top_eV": -0.73, "conduction_band_bottom_eV": 4.98}}, "host_static_permittivity_in_r²SCAN_principal_values": [20.5, 24.6, 25.8], "r²SCAN": {"moments_and_shares": "within VASP's atomic spheres", "nearest_atoms_of_the_replaced_atom_Å": {"O": [2.04, 2.14, 2.14, 2.15, 2.17, 2.27, 2.27]}, "by_charge": {"+3": {"nearest_atoms_Å": {"O": [1.46, 1.5, 1.51, 1.52, 2.35, 2.76], "Zr": [2.87]}, "guest_off_its_site_Å": 0.88, "largest_move_of_a_host_atom_Å": 1.76, "the_cell's_moment_μB": 0, "highest_filled_orbital": {"eV": 0.06, "percent_on_the_guest": 0}, "lowest_empty_orbital": {"eV": 3.65, "percent_on_the_guest": 0}}, "0": {"nearest_atoms_Å": {"O": [1.37, 1.4, 1.41, 2.93, 2.93], "Hf": [2.81], "Zr": [3.02]}, "guest_off_its_site_Å": 1.25, "largest_move_of_a_host_atom_Å": 0.36, "percent_of_the_trapped_carrier_on_the_guest": 0}, "-1": {"nearest_atoms_Å": {"O": [1.37, 1.41, 1.42, 2.93, 2.93], "Hf": [2.81], "Zr": [3.02]}, "guest_off_its_site_Å": 1.25, "largest_move_of_a_host_atom_Å": 0.36, "the_cell's_moment_μB": 0, "highest_filled_orbital": {"eV": 0.02, "percent_on_the_guest": 0}, "lowest_empty_orbital": {"eV": 4.6, "percent_on_the_guest": 1}}}}, "HSE06": {"moments_and_shares": "Hirshfeld's and Voronoi's, in our DFT code", "nearest_atoms_of_the_replaced_atom_Å": {"O": [2.04, 2.13, 2.14, 2.15, 2.16, 2.25, 2.26]}, "by_charge": {"+3": {"nearest_atoms_Å": {"O": [1.45, 1.5, 1.51, 2.32, 2.77], "Zr": [2.87]}, "guest_off_its_site_Å": 0.9, "largest_move_of_a_host_atom_Å": 1.77, "the_cell's_moment_μB": 0, "highest_filled_orbital": {"eV": 0.09, "percent_on_the_guest": 1}, "lowest_empty_orbital": {"eV": 5.33, "percent_on_the_guest": 0}}, "+2": {"nearest_atoms_Å": {"O": [1.43, 1.44, 1.48, 1.6, 2.47], "Zr": [2.72], "Hf": [2.75]}, "guest_off_its_site_Å": 1.11, "largest_move_of_a_host_atom_Å": 1.58, "the_cell's_moment_μB": 1, "moment_on_the_guest_μB": 0.01, "highest_filled_orbital": {"eV": -0.04, "percent_on_the_guest": 0}, "lowest_empty_orbital": {"eV": 2.83, "percent_on_the_guest": 1}}, "-1": {"nearest_atoms_Å": {"O": [1.37, 1.39, 1.4, 2.93, 2.93], "Hf": [2.8], "Zr": [3.03]}, "guest_off_its_site_Å": 1.26, "largest_move_of_a_host_atom_Å": 0.36, "the_cell's_moment_μB": 0, "highest_filled_orbital": {"eV": 0.03, "percent_on_the_guest": 0}, "lowest_empty_orbital": {"eV": 5.79, "percent_on_the_guest": 1}}}}, "DD-RSH-CAM": {"moments_and_shares": "Hirshfeld's and Voronoi's, in our DFT code", "nearest_atoms_of_the_replaced_atom_Å": {"O": [2.03, 2.12, 2.12, 2.13, 2.16, 2.25, 2.29]}, "by_charge": {"+3": {"nearest_atoms_Å": {"O": [1.44, 1.47, 1.51, 2.32, 2.8], "Hf": [2.87]}, "guest_off_its_site_Å": 0.92, "the_cell's_moment_μB": 0, "highest_filled_orbital": {"eV": 0.03, "percent_on_the_guest": 1}, "lowest_empty_orbital": {"eV": 6.49, "percent_on_the_guest": 0}}, "0": {"nearest_atoms_Å": {"O": [1.36, 1.37, 1.4, 2.9, 2.95], "Hf": [2.78], "Zr": [3.04]}, "guest_off_its_site_Å": 1.28, "largest_move_of_a_host_atom_Å": 0.38, "the_cell's_moment_μB": 1, "moment_on_the_guest_μB": 0.0, "highest_filled_orbital": {"eV": -0.01, "percent_on_the_guest": 0}, "lowest_empty_orbital": {"eV": 3.73, "percent_on_the_guest": 0}}, "-1": {"nearest_atoms_Å": {"O": [1.37, 1.37, 1.4, 2.91, 2.95], "Hf": [2.79], "Zr": [3.03]}, "guest_off_its_site_Å": 1.28, "largest_move_of_a_host_atom_Å": 0.39, "the_cell's_moment_μB": 0, "highest_filled_orbital": {"eV": 0.01, "percent_on_the_guest": 0}, "lowest_empty_orbital": {"eV": 6.79, "percent_on_the_guest": 1}}}}}, "structure": {"host": {"relaxed_in": "r²SCAN", "relaxed_by": "our DFT code", "cell": {"a": 5.051, "b": 5.078, "c": 5.266, "beta": 90.03}, "sites": [["Hf", "2a", 0.2324, 0, 0.032], ["Zr", "2a", 0.234, 0.501, 0.4687], ["O", "2a", 0.0368, 0.2497, 0.7328], ["O", "2a", 0.0386, 0.7501, 0.7708], ["O", "2a", 0.428, 0.1385, 0.3663], ["O", "2a", 0.4337, 0.6431, 0.1328]], "starting_structure": "an ordered model of a disordered alloy, made by putting other elements into a structure from the Materials Project or the Crystallography Open Database and relaxing it with the learned potential PET-OMat"}, "defect_in_r²SCAN": {"supercell_vectors_Å": [[-0.005, 0.0, 10.532], [10.099, 0.0, 5.265], [-0.002, 10.155, 5.266]], "the_16_nearest_atoms_from_the_guest_by_charge_Å": {"+3": [["O", -0.42, -0.65, 1.24], ["O", 1.48, 0.21, -0.04], ["O", -0.64, 1.25, -0.55], ["O", -0.46, -1.01, -1.04], ["O", 1.73, 0.8, -1.37], ["O", -0.42, 1.66, 2.17], ["Zr", -1.58, -2.32, 0.62], ["Hf", -1.68, 0.19, -2.34], ["O", -2.69, 1.0, 1.29], ["Zr", -1.55, 2.71, 0.76], ["Hf", 0.66, -2.28, -2.19], ["Hf", -1.59, 0.21, 2.95], ["O", 1.82, -2.78, -0.49], ["Hf", 0.74, 2.69, -1.9], ["O", -0.3, 1.48, -3.23], ["O", 2.37, -1.55, 2.25]], "0": [["O", 0.5, 0.64, 1.1], ["O", -0.11, -1.4, -0.1], ["O", -0.1, 0.71, -1.21], ["Hf", 1.62, 0.07, -2.29], ["O", 2.53, -1.2, -0.87], ["O", 2.51, 1.35, -0.67], ["Zr", 1.54, -2.49, 0.75], ["O", -2.66, -1.27, -0.89], ["O", 0.48, -1.76, 2.52], ["Zr", 1.51, 2.66, 0.72], ["O", -2.69, 1.45, -0.8], ["O", -2.3, -1.22, 1.92], ["Hf", -1.21, -2.39, -1.87], ["O", 0.5, -1.69, -2.75], ["O", -0.2, 3.33, -0.13], ["Hf", 1.48, 0.04, 3.04]], "-1": [["O", 0.51, 0.64, 1.1], ["O", -0.09, -1.4, -0.12], ["O", -0.11, 0.72, -1.21], ["Hf", 1.6, 0.07, -2.31], ["O", 2.52, -1.18, -0.89], ["O", 2.51, 1.36, -0.67], ["Zr", 1.55, -2.48, 0.76], ["O", -2.64, -1.24, -0.89], ["O", 0.52, -1.77, 2.52], ["Zr", 1.52, 2.67, 0.71], ["O", -2.7, 1.48, -0.81], ["O", -2.22, -1.22, 1.94], ["Hf", -1.23, -2.37, -1.86], ["O", 0.48, -1.68, -2.77], ["O", -0.2, 3.34, -0.13], ["Hf", 1.49, 0.04, 3.03]]}}}, "notes": {"on all the methods": ["Charges from +3 to −1 were calculated, in a supercell of 96 atoms whose images lie 10.5 Å apart. There, at one mean-value k-point, away from Γ, VASP relaxed 123 defect structures with PBEsol, and then, with r²SCAN, the best at each charge that the defect held. A relaxation stops, often at its first step in the second functional, once it is predicted to gain under 4 meV more in the first or 8 meV in the second (16 after its first step), and that gain is counted. One that runs out of steps may have up to 50 meV left. The size correction (after Kumagai and Oba) uses a static permittivity of 20 to 26 by axis. Of the structures in PBEsol, 60 began from random distortions, at charges of +3, +2, +1, 0 and −1, and eight of these came to no usable end. Where PBEsol left other forms near the best there, the lowest few were relaxed in r²SCAN too. Last, two in PBEsol began from the best structure of a nearby charge. That stage, with its finds carried to nearby charges, lowered the first supercell's own state by 0.08 eV at +2, 0.05 eV at +1, 0.57 eV at 0 and 0.89 eV at −1.", "This B has no valence electron left to give once the defect's charge is −1, so at +3 the further holes are on the host's atoms.", "Only the nearest neighbours are listed, so longer bonds may be left out.", "Every value leaves out spin–orbit coupling, which in r²SCAN narrows the host's gap by 0.03 eV (1%).", "The host was relaxed with its symmetry kept. On a coarser k-mesh that both codes took, VASP's gap with the supercell's PAW files differs from our DFT code's in HSE06 by −0.027 eV (−0.5%), and in DD-RSH-CAM by −0.045 eV (−0.7%). The conduction-band bottom is set by our DFT code's gap, so depths below it from VASP's cells would change by as much against VASP's own.", "DD-RSH-CAM's share of exact exchange comes from the electronic permittivity in r²SCAN, and wasn't made self-consistent. Fitted to the screening in the random-phase approximation on r²SCAN's bands, its inverse range is 1.51 Å⁻¹.", "The search can still miss a lower structure. In 91 settled defects of a random sample, twelve further random starting structures at each charge that they held lowered the least energy at some Fermi level by over 0.1 eV in 11, in r²SCAN's first supercell. The median of those falls was 0.4 eV (17% of the gap), and the largest 1.9 eV. Counting unstable charges too, 27 of 424 states fell by over 0.1 eV. This record's values include no such further random structures.", "At a charge of +2 and +1, the stage with random starts replaced the search's earlier state, for a gain of under 0.5 eV. That earlier state didn't go on to any larger supercell or hybrid, where it could be the lower. ", "To scale any error here, 0.1 eV is 1.8% of this crystal's gap in HSE06. The tests and other runs of ours that the methods' notes cite mostly used earlier builds of the programs."], "on r²SCAN": ["Aligned by the mean electrostatic potential, HSE06's valence-band top lies 0.73 eV below r²SCAN's, and its conduction-band bottom 0.41 eV above r²SCAN's, whose gap is 4.57 eV with the supercell's settings. Unless it is said below, a deep level stays put while those edges move, so its depth changes by that edge's shift.", "With r²SCAN, VASP also relaxed the states that are stable or nearly so in a larger supercell, of 192 atoms whose images lie 14.3 Å apart, and corrected them likewise. That changed their energies by +0.21 eV at +3, +0.05 eV at +2, +0.02 eV at +1, −0.03 eV at 0, −0.02 eV at 0 with the hole trapped and −0.01 eV at −1. The results include those changes, while the structures and the relaxation that follows a capture are the first cell's. Any other charge takes the change of the nearest one that was repeated without a trapped carrier. Counting from the valence-band top, the first cell alone gave (+3/0) at 0.97 eV; (0/−1) at 1.11 eV.", "The level (+3/0) takes more than one electron at once (negative U), and there the charge +2 lies 0.02 eV higher and +1 lies 0.29 eV higher. At the level (0/−1) the hole is localised on a single O (one with 2 Hf and 1 Zr neighbours). Its energy is taken from the orbital that it empties, in the distorted cell with that orbital filled, since r²SCAN would spread it out, and moves with the valence-band top from r²SCAN to HSE06.", "At a charge of −1, it has 3 O at 1.37 to 1.42 Å, where Zr had 7 O at 2.04 to 2.26 Å (of which 4 O are now 3.05 to 3.49 Å away), and lies 1.2 Å off the site. At a charge of +3, it has 5 O at 1.46 to 2.35 Å, where Zr had 7 O at 2.04 to 2.26 Å (of which 2 O are now 2.76 to 3.36 Å away), and lies 0.9 Å off the site, and one O atom has moved 1.8 Å towards the defect's site, and two O have formed a bond of 1.48 Å. At a charge of 0 the defect has the localised hole. 64% of its orbital is on one O, with 16% on another O nearby. The first O's bond to Zr, of 2.06 Å, lengthens by 0.09 Å, and its 2 bonds to Hf, of 2.09 to 2.12 Å, lengthen by between 0.05 and 0.16 Å.", "At a charge of +1 it or the atoms near it can rearrange, but the best such structure that was found misses being stable by 0.29 eV where it comes nearest: it has 3 O at 1.38 to 1.41 Å, where Zr had 7 O at 2.04 to 2.26 Å (of which 4 O are now 2.72 to 3.19 Å away), and lies 1.2 Å off the site, and one O atom has moved 0.9 Å off its site, and two O have formed a bond of 1.48 Å.", "At a charge of 0 the defect can capture an electron from the conduction-band bottom, which frees 4.59 eV. The atoms then move, by 2.8 amu^½ Å in mass-weighted distance, and give 1.21 eV to phonons, so the emission peaks at 3.38 eV. Of that relaxation, 0.29 eV is the correction for the cell's size, mostly for the ions' polarisation beyond it. The motion and its forces are only those within the cell. By the forces that set off that motion, the phonons' mean energy is 57 meV, and so the Huang–Rhys factor is 21. That makes the band 0.62 eV wide at half its height in the cold, and 0.69 eV at 300 K. The two states' parabolas cross 2.4 eV up, which is the classical barrier to capture without light. Any error in HSE06's gap passes into these energies. Stiff modes rule the phonons' mean energy, so the Huang–Rhys factor is a lower bound. The electron is taken from its band's edge, though by this method it first traps itself in this crystal, by 0.38 eV, which would lower the zero-phonon line by as much. In our tests of an earlier version of this method in GaN, emission peaks were 0.15 to 0.9 eV too low, or 4 to 26% of its gap.", "By this method a hole also traps itself in the perfect crystal, by 0.58 eV, so no more than the rest of its depth binds it to the defect.", "HSE06 often makes so wide a gap too narrow, by a few tenths of an eV or, in the widest, by over 2 eV, so levels may lie further from one edge or both than is given, and one just inside the true gap may be missed. The edges' error also passes into the formation energies of charged states, and of those with a shallow or localised carrier.", "At a charge of +3, some of the holes are in a bond between the host's own O atoms. In r²SCAN the lowest such bond that we found in the perfect crystal, calculated likewise, has its own level (+2/0) 0.51 eV above the valence-band top. To move two of the defect's holes into one far away would cost 1.06 eV at +3. The perfect crystal wasn't tried with several such bonds, which may attract each other, so a level at which a second one forms may still be the host's.", "The formation energies count from the elements at 0 K, and not from a real growth, since a compound that limits that is held out so that predictions can be checked on it. So they don't tell how readily the defect forms, and may be below zero.", "Between the charges +3 and −1 this B's Bader charge changes by only 0.02 e, so the carriers that make that difference probably lie mostly on the host's atoms."], "on HSE06": ["Our DFT code then relaxed the perfect cell and six of the defect's structures in HSE06, on the same lattice. The perfect cell's atoms moved by up to 0.02 Å, which gained 0.13 eV, and the defect's structures were given the same moves beforehand. The valence-band top and the gap of 5.74 eV are HSE06's by our DFT code for the crystal's own cell, whose atoms were relaxed likewise, but on a k-mesh and with its symmetry kept. That widened the gap by 0.03 eV.", "At each structure's end our DFT code searched for a lower electronic state, with the net spin free. The atoms were held in that search, so it can miss a state that is lower only once they have moved. For the states that count it found none more than 0.03 eV lower.", "With r²SCAN, VASP also relaxed the states that are stable or nearly so in a larger supercell, of 192 atoms whose images lie 14.3 Å apart, and corrected them likewise. That changed their energies by +0.21 eV at +3, +0.05 eV at +2, +0.02 eV at +1, −0.02 eV at 0 and −0.01 eV at −1. HSE06 wasn't run in that cell, and its energies at those charges are given the same changes. Any other charge takes the change of the nearest one that was repeated without a trapped carrier. Where its own hole is spread and not trapped, that state takes the change of the one without it.", "As the Fermi level rises through the gap, the defect's charge goes from +3 to +2, then −1. (+3/+2) lies 1.10 eV above the valence-band top and 4.63 eV below the conduction-band bottom. (+2/−1) lies 1.12 eV above the valence-band top and 4.62 eV below the conduction-band bottom. It takes more than one electron at once (negative U), and there the charge +1 lies 0.26 eV higher and 0 lies 0.14 eV higher.", "Counting from the valence-band top, the study from r²SCAN's energies, in HSE06's gap of 5.71 eV on r²SCAN's structure, has (+3/0) at 0.90 eV; (0/−1) at 1.12 eV. That study's energy at a charge of 0 isn't plain r²SCAN's, whose self-interaction tends to spread a carrier. The trapped hole's energy is taken from its orbital, as calculated in the same structure without that carrier.", "At a charge of −1, it has 3 O at 1.37 to 1.40 Å, where Zr had 7 O at 2.03 to 2.26 Å (of which 4 O are now 3.05 to 3.50 Å away), and lies 1.3 Å off the site. At a charge of +2, with one unpaired electron and 90% of the atoms' spin on two O, it has 4 O at 1.43 to 1.60 Å, where Zr had 7 O at 2.03 to 2.26 Å (of which 3 O are now 2.47 to 3.24 Å away), and lies 1.1 Å off the site, and one O atom has moved 1.6 Å towards the defect's site, and two O have formed a bond of 1.29 Å. At a charge of +3, it has 5 O at 1.45 to 2.32 Å, where Zr had 7 O at 2.03 to 2.26 Å (of which 2 O are now 2.77 to 3.37 Å away), and lies 0.9 Å off the site, and one O atom has moved 1.8 Å towards the defect's site, and two O have formed a bond of 1.45 Å.", "At a charge of +1 it can rearrange, but the best such structure that was found misses being stable by 0.26 eV where it comes nearest: it has 3 O at 1.37 to 1.40 Å, where Zr had 7 O at 2.03 to 2.26 Å (of which 4 O are now 2.73 to 3.20 Å away), and lies 1.2 Å off the site, and one O atom has moved 1.0 Å off its site, and two O have formed a bond of 1.47 Å.", "The defect's own relaxation in HSE06 gained 0.06 eV at +3, 0.08 eV at +2, 0.03 eV at +1, 0.02 eV at 0 and 0.01 eV at −1. With self-interaction taken out, the study in r²SCAN traps a hole 1.12 eV from the valence-band top, at a charge of 0. Methods can differ by half an eV or more on such a carrier, even on one structure.", "The following capture's numbers are only for information, and aren't settled, since one of its two states isn't counted as stable. At a charge of 0 the defect can capture an electron from the conduction-band bottom, which frees 4.76 eV. Of that relaxation, 0.31 eV is the correction for the cell's size, mostly for the ions' polarisation beyond it. The motion and its forces are only those within the cell. By the forces that set off that motion, the phonons' mean energy is 56 meV, and so the Huang–Rhys factor is 26. That makes the band 0.68 eV wide at half its height in the cold, and 0.76 eV at 300 K. The two states' parabolas cross 1.8 eV up, which is the classical barrier to capture without light. Any error in HSE06's gap passes into these energies. This capture is at the level (0/−1), 0.98 eV above the valence-band top and 4.76 eV below the conduction-band bottom. That isn't among the levels above, since the state at a charge of 0 misses being stable by 0.14 eV where it comes nearest. In that state, with one unpaired electron and 74% of the atoms' spin on one O, it has 3 O at 1.37 to 1.40 Å, where Zr had 7 O at 2.03 to 2.26 Å (of which 4 O are now 3.08 to 3.48 Å away), and lies 1.3 Å off the site.", "HSE06 often makes so wide a gap too narrow, by a few tenths of an eV or, in the widest, by over 2 eV, so levels may lie further from one edge or both than is given, and one just inside the true gap may be missed.", "The search didn't go past a charge of +3, at which two O are bonded to each other. Such a state can often take a further hole, so a higher charge may be stable.", "The search can miss holes that are trapped on separate anions, and the hybrid was given a further start for them only where its notes say so, on one choice of atoms. So a state with several holes may lie lower than any here, by some tenths of an eV or more, which would move or add levels on the valence band's side.", "At a charge of +3 or +2, some of the holes are in a bond between the host's own O atoms. In HSE06 the lowest such bond that we found in the perfect crystal, calculated likewise, has its own level (+2/0) 0.65 eV above the valence-band top. To move two of the defect's holes into one far away would cost 1.18 eV at +3 and 1.08 eV at +2. The perfect crystal wasn't tried with several such bonds, which may attract each other, so a level at which a second one forms may still be the host's."], "on DD-RSH-CAM": ["Our DFT code then relaxed the perfect cell and six of the defect's structures in DD-RSH-CAM, on the same lattice. The perfect cell's atoms moved by up to 0.06 Å, which gained 0.25 eV, and the defect's structures were given the same moves beforehand. The valence-band top and the gap of 6.72 eV are DD-RSH-CAM's by our DFT code for the crystal's own cell, whose atoms were relaxed likewise, but on a k-mesh and with its symmetry kept. That widened the gap by 0.06 eV. DD-RSH-CAM's share of exact exchange falls from 100% at short range to 20% at long range, which is the inverse of the crystal's electronic permittivity, and is half way between at 0.3 Å. Where a band edge is made of d levels whose shell isn't full, DD-RSH-CAM's gap can be far too wide: by 1 to 3 eV in the monoxides from MnO to NiO (Liu et al., 2020, J. Phys.: Condens. Matter 32, 015502). In our tests it is 0.7 eV too wide in TiO₂, whose shell is empty, and in LiCoO₂, whose cobalt has no moment, it is 6.5 eV where HSE06 gives 4.2.", "At each structure's end our DFT code searched for a lower electronic state, with the net spin free. The atoms were held in that search, so it can miss a state that is lower only once they have moved. For the states that count it found none more than 0.03 eV lower.", "With r²SCAN, VASP also relaxed the states that are stable or nearly so in a larger supercell, of 192 atoms whose images lie 14.3 Å apart, and corrected them likewise. That changed their energies by +0.21 eV at +3, +0.05 eV at +2, +0.02 eV at +1, −0.02 eV at 0 and −0.01 eV at −1. DD-RSH-CAM wasn't run in that cell, and its energies at those charges are given the same changes. Any other charge takes the change of the nearest one that was repeated without a trapped carrier. Where its own hole is spread and not trapped, that state takes the change of the one without it.", "As the Fermi level rises through the gap, the defect's charge goes from +3 to 0, then −1. (+3/0) lies 1.81 eV above the valence-band top and 4.91 eV below the conduction-band bottom. It takes more than one electron at once (negative U), and there the charge +2 lies 0.05 eV higher and +1 lies 0.34 eV higher. (0/−1) lies 1.81 eV above the valence-band top and 4.91 eV below the conduction-band bottom.", "Counting from the valence-band top, the study from r²SCAN's energies, in HSE06's gap of 5.7 eV, has (+3/0) at 0.90 eV; (0/−1) at 1.12 eV. That puts (+3/0) 4.81 eV and (0/−1) 4.59 eV below HSE06's conduction-band bottom. That study's energy at a charge of 0 isn't plain r²SCAN's, whose self-interaction tends to spread a carrier. The trapped hole's energy is taken from its orbital, as calculated in the same structure without that carrier.", "At a charge of −1, it has 3 O at 1.37 to 1.40 Å, where Zr had 7 O at 2.03 to 2.29 Å (of which 4 O are now 3.09 to 3.55 Å away), and lies 1.3 Å off the site. At a charge of 0, with one unpaired electron and 81% of the atoms' spin on one O, it has 3 O at 1.36 to 1.40 Å, where Zr had 7 O at 2.03 to 2.29 Å (of which 4 O are now 3.12 to 3.54 Å away), and lies 1.3 Å off the site. At a charge of +3, it has 5 O at 1.44 to 2.32 Å, where Zr had 7 O at 2.03 to 2.29 Å (of which 2 O are now 2.80 to 3.37 Å away), and lies 0.9 Å off the site, and one O atom has moved 1.8 Å towards the defect's site, and two O have formed a bond of 1.44 Å.", "At a charge of +1 it can rearrange, but the best such structure that was found misses being stable by 0.34 eV where it comes nearest: it has 3 O at 1.37 to 1.40 Å, where Zr had 7 O at 2.03 to 2.29 Å (of which 4 O are now 2.77 to 3.26 Å away), and lies 1.2 Å off the site, and one O atom has moved 1.0 Å off its site, and two O have formed a bond of 1.44 Å.", "The defect's own relaxation in DD-RSH-CAM gained 0.14 eV at +3, 0.12 eV at +2, 0.12 eV at +1, 0.09 eV at 0 and 0.08 eV at −1. With self-interaction taken out, the study in r²SCAN traps a hole 1.12 eV from the valence-band top, at a charge of 0. Methods can differ by half an eV or more on such a carrier, even on one structure.", "At a charge of 0 the defect can capture an electron from the conduction-band bottom, which frees 4.91 eV. The atoms then move, by 3.1 amu^½ Å in mass-weighted distance, and give 1.47 eV to phonons, so the emission peaks at 3.44 eV. Of that relaxation, 0.31 eV is the correction for the cell's size, mostly for the ions' polarisation beyond it. The motion and its forces are only those within the cell. By the forces that set off that motion, the phonons' mean energy is 55 meV, and so the Huang–Rhys factor is 27. That makes the band 0.67 eV wide at half its height in the cold, and 0.76 eV at 300 K. The two states' parabolas cross 2.0 eV up, which is the classical barrier to capture without light. Any error in DD-RSH-CAM's gap passes into these energies. Stiff modes rule the phonons' mean energy, so the Huang–Rhys factor is a lower bound. This hybrid's light, as it's calculated here, wasn't checked against measurement.", "The search can miss holes that are trapped on separate anions, and the hybrid was given a further start for them only where its notes say so, on one choice of atoms. So a state with several holes may lie lower than any here, by some tenths of an eV or more, which would move or add levels on the valence band's side.", "At a charge of +3, some of the holes are in a bond between the host's own O atoms. In DD-RSH-CAM the lowest such bond that we found in the perfect crystal, calculated likewise, has its own level (+2/0) 1.34 eV above the valence-band top. To move two of the defect's holes into one far away would cost 1.27 eV at +3. The perfect crystal wasn't tried with several such bonds, which may attract each other, so a level at which a second one forms may still be the host's."]}, "run_times": ["HSE06 single point, with a search for lower states, in our DFT code, 2 runs (96 atoms): 1,023 to 1,530 s each on 8 vCPUs (Intel Xeon).", "HSE06 relaxation, with a search for lower states, in our DFT code, 7 runs (96 atoms): 956 to 4,354 s each on 8 vCPUs (AMD EPYC, Intel Xeon).", "HSE06 band edges of the host in our DFT code (12 atoms): 17 s on 16 vCPUs (AMD EPYC).", "HSE06 relaxation of the host's own cell in our DFT code (12 atoms): 60 s on 8 vCPUs (Intel Xeon).", "HSE06 band edges of the host in our DFT code (12 atoms): 54 s on 8 vCPUs (Intel Xeon).", "DD-RSH-CAM single point, with a search for lower states, in our DFT code, 2 runs (96 atoms): 690 to 2,117 s each on 8 vCPUs (Intel Xeon).", "DD-RSH-CAM relaxation, with a search for lower states, in our DFT code, 7 runs (96 atoms): 2,108 to 7,276 s each on 8 vCPUs (Intel Xeon).", "DD-RSH-CAM band edges of the host in our DFT code (12 atoms): 31 s on 16 vCPUs (AMD EPYC).", "DD-RSH-CAM relaxation of the host's own cell in our DFT code (12 atoms): 119 s on 8 vCPUs (AMD EPYC).", "DD-RSH-CAM band edges of the host in our DFT code (12 atoms): 67 s on 8 vCPUs (AMD EPYC).", "HSE06 single point of a reference in our DFT code, 2 runs (2 to 12 atoms): 20 to 41 s each on 8 vCPUs (AMD EPYC).", "r²SCAN single point, with a search for lower states, in our DFT code, 4 runs (96 atoms): 105 to 204 s each on 8 vCPUs (AMD EPYC, Intel Xeon).", "r²SCAN single point of a reference in our DFT code, 2 runs (2 to 12 atoms): 4 to 8 s each on 8 vCPUs (AMD EPYC)."]}